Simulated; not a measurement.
{"material": "amorphous Hf₄₈Al₄₀Zr₁₂ oxide", "nominal_atomic_percent": {"Al": 14.29, "Hf": 17.14, "O": 64.29, "Zr": 4.29}, "how_its_cells_were_made": "The learned potential PET-MAD-S 1.6 cooled 6 melts of about 98 atoms (starting temperature 3700 to 4300 K) at 81 to 95 K/ps, with its pressure corrected to DFT's, to 45% of their starting temperature, and then to 300 K in a few ps. VASP, in r²SCAN+rVV10 without spin, then relaxed each glass's atoms and volume at 0 K. Springs kept the hot anions from pairing. So fast a quench leaves more disorder than a real glass has, and the composition may really crystallise or unmix.", "cell": "Number 6 of 6. One cell's values scatter about the glass's.", "atoms_in_the_cell": {"Al": 14, "Hf": 17, "O": 63, "Zr": 4}, "structure": {"method": "A learned potential's quench, last relaxed in r²SCAN+rVV10 by our DFT code.", "cubic_cell_side_angstrom": 10.454, "positions_angstrom": {"Al": [[4.78, 4.42, 4.17], [9.32, 5.22, 8.04], [7.96, 3.18, 9.45], [4.58, 1.57, 7.53], [4.63, 1.58, 0.67], [3.72, 4.96, 1.11], [6.95, 9.62, 5.36], [2.67, 2.73, 2.62], [8.92, 1.15, 0.74], [8.49, 8.0, 7.73], [8.31, 8.57, 0.11], [4.85, 3.57, 9.27], [7.2, 3.08, 2.57], [9.89, 0.41, 6.74]], "Hf": [[10.43, 4.22, 1.16], [9.8, 8.92, 4.05], [7.27, 3.33, 6.02], [6.89, 0.34, 8.33], [4.03, 7.66, 3.96], [1.17, 7.28, 1.25], [4.2, 8.49, 0.92], [4.01, 8.46, 7.58], [1.06, 7.8, 6.63], [1.93, 2.84, 5.95], [1.7, 5.55, 8.94], [9.8, 5.46, 4.2], [9.95, 2.24, 3.94], [3.71, 0.19, 4.83], [6.77, 6.4, 2.12], [3.9, 5.14, 6.82], [1.55, 0.11, 2.11]], "O": [[7.65, 8.99, 8.94], [2.02, 4.15, 7.43], [3.03, 7.12, 2.15], [0.26, 1.7, 5.88], [10.25, 5.01, 9.62], [5.01, 1.56, 9.32], [1.69, 7.33, 9.76], [3.61, 3.67, 5.26], [8.41, 5.13, 5.66], [0.63, 3.94, 4.7], [6.3, 3.43, 4.09], [10.15, 8.37, 8.01], [7.73, 1.43, 9.73], [2.47, 1.63, 4.01], [5.68, 8.3, 5.14], [2.21, 9.25, 8.0], [6.51, 4.24, 9.39], [5.68, 0.32, 4.49], [0.24, 6.02, 7.32], [4.98, 6.23, 0.81], [8.0, 9.97, 1.06], [0.15, 0.47, 0.64], [3.17, 1.21, 6.53], [1.96, 5.04, 0.59], [0.12, 9.52, 5.78], [7.33, 7.16, 0.33], [8.15, 6.79, 3.61], [7.99, 8.1, 6.07], [3.05, 1.42, 1.5], [8.31, 1.61, 2.41], [7.97, 6.38, 8.22], [4.34, 3.28, 7.66], [8.06, 0.02, 6.7], [5.62, 8.33, 2.43], [10.43, 5.96, 2.2], [0.7, 8.66, 2.62], [0.95, 2.8, 2.2], [4.75, 8.14, 9.47], [10.0, 8.25, 0.22], [4.2, 3.4, 0.39], [3.13, 8.8, 5.6], [5.4, 6.86, 7.34], [4.06, 5.29, 9.04], [8.57, 3.62, 7.84], [2.7, 6.78, 7.43], [7.92, 9.63, 3.87], [5.92, 1.91, 1.89], [10.29, 0.5, 8.42], [3.49, 6.14, 5.05], [9.13, 2.98, 0.32], [8.36, 2.12, 5.03], [5.8, 4.83, 6.03], [6.35, 1.92, 7.11], [0.02, 0.36, 3.47], [3.66, 4.19, 2.74], [2.29, 9.31, 0.62], [0.27, 7.17, 4.83], [5.53, 6.04, 3.73], [5.11, 10.27, 0.87], [7.0, 4.57, 1.66], [5.15, 10.15, 7.37], [9.11, 3.93, 2.96], [3.3, 9.6, 3.15]], "Zr": [[0.76, 9.53, 9.45], [6.79, 6.55, 5.45], [6.55, 0.02, 2.44], [5.98, 6.35, 9.3]]}}, "density": {"method": "The volume that VASP's r²SCAN+rVV10 gave after the learned potential's quench.", "known_error": "It was 4% from the measured density (root mean square) in 45 oxide glasses and dense films.", "g_per_cm3": 6.95}, "thermal_conductivity": {"method": "Calculated by the harmonic theory of Allen and Feldman, in r²SCAN+rVV10 without spin, by our plane-wave PAW DFT code. That relaxed the cell's atoms again at its volume, to 0.003 eV/Å, and found its force constants by perturbation theory, at 500 eV and Γ. They were interpolated to 4×4×4 wavevectors, with the long-ranged forces of the Born charges. A mode's diffusivity sums its couplings to the others by the heat flux, and we gave that sum's delta function a Gaussian's standard deviation of 1.3 meV, which is four spacings of the lower half of the modes. The modes have Bose–Einstein statistics, and the structure is frozen at every temperature. Anharmonicity, the long free paths of sound waves, any electrons' heat and a film's interfaces are left out.", "known_error": "It usually reads low, and it failed its check on films. For about 55 bulk oxide glasses at room temperature, it gave a median 0.8 of the measured value, and 0.65 to 1.1 for eight in ten. About a quarter of those were measured as diffusivities, which we multiplied by our own heat capacities. For 19 oxide and nitride films the median was 0.8 too, but that range was 0.5 to 1.6, and it predicted the changes between one laboratory's films no better than assuming none. In–Zn and In–Ga–Zn oxides read 0.45 to 0.75, and no oxide of Hf or Zr could be checked. Other temperatures are nearly unchecked, and the cold values can be much lower still, as Si₃N₄'s was at 100 K.", "at_300_k_w_per_m_k": 0.936, "along_x_y_and_z_at_300_k_w_per_m_k": [0.87, 0.995, 0.943], "by_temperature_w_per_m_k": {"100 K": 0.41, "150 K": 0.597, "200 K": 0.744, "250 K": 0.854, "300 K": 0.936, "400 K": 1.04, "500 K": 1.1, "600 K": 1.14}}, "dielectric_response": {"method": "Perturbation theory in r²SCAN+rVV10 by our DFT code, on a shifted 2×2×2 mesh, with the ions' part from the harmonic modes at Γ. One soft mode can dominate that part in a cell.", "known_error": "These weren't themselves checked against measurements. In 356 oxide cells both constants were a median 2% above those of a method in VASP, whose static constant erred by about 25% against measured oxides. That one was 1.6 to 1.8 times too high for five of nine films with much La or Zr, and only 0.4 to 0.6 of the four highest measured constants, those of Nb₂O₅, SrTa₂O₆, LaLuO₃ and a bismuth borate.", "electronic_dielectric_constant": 3.87, "static_dielectric_constant": 18.9, "mean_born_charges_e": {"Al": 3.01, "Hf": 4.84, "O": -2.28, "Zr": 4.83}}, "run_times": ["r²SCAN+rVV10 relaxation, perturbation theory with a field and Allen–Feldman sums in our DFT code (98 atoms): 559 s on 16 vCPUs (AMD EPYC)."]}